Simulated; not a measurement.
{"formula": "HfTa2B6", "space_group": "P6/mmm", "property": "plasma frequency and Fermi velocity", "method": {"name": "r²SCAN", "program": "The DFT code and BoltzTraP2 26.3.1", "known_error": "In our tests on 28 metals, its plasma frequencies missed the measured ones by 13% in the median and were mostly too high, most of all in the magnets Fe and FeSn, at 1.7 and 2.6 times the measured."}, "notes": ["BoltzTraP2 interpolated the bands from 9000 irreducible k-points. The sums over the Fermi surface are at 300 K, without spin–orbit coupling. The plasma frequency is Drude's, unscreened. All electrons are taken to have one mean free path λ, which isn't calculated. Correlations that make electrons heavier are left out."], "values": {"plasma_frequency_eV": 7.64, "rms_fermi_velocity_1e5_m_per_s": 9.35, "resistivity_times_mean_free_path_1e-16_ohm_m2": 8.08, "lowest_plasma_frequency_eV": 7.55, "highest_plasma_frequency_eV": 7.83, "resistivity_times_mean_free_path_along_best_axis_1e-16_ohm_m2": 7.6, "resistivity_times_mean_free_path_along_worst_axis_1e-16_ohm_m2": 8.34}, "structure": {"cell": {"a": 5.378, "c": 3.354}, "sites": [["Hf", "1a", 0, 0, 0], ["Ta", "2c", "1/3", "2/3", 0], ["B", "6k", 0.3349, 0, 0.5]], "relaxed_in": "r²SCAN", "starting_structure": "a calculated one from the Alexandria database"}, "ground_state": {"method": "r²SCAN", "program": "dft", "energy_above_hull_meV_per_atom": 38, "magnetic_order": "none"}, "notes_on_the_results": {"notes": ["The plasma frequency is 7.55 eV in the ab plane and 7.83 along c, with a root mean square of 7.64. On their own k-mesh, these sums have 0.24 states per eV and atom at the Fermi level.", "The resistivity times λ is 8.34 × 10⁻¹⁶ Ω m² in the ab plane and 7.60 along c, with a harmonic mean of 8.08."]}, "run_times": {"this_property": ["r²SCAN single point with band energies, 2 runs (9 atoms, 768 k-points): 11 s (bands at 96 k-points) and 12 s (bands at 209 k-points) on 4 vCPUs (AMD EPYC).", "r²SCAN single point with band energies, 12 runs (9 atoms, 768 k-points): from 7 s (bands at 320 k-points) to 22 s (bands at 3,000 k-points) on 16 vCPUs (AMD EPYC), summing to 2.5 min.", "BoltzTraP2, band interpolation and Boltzmann transport, 4 runs (9 atoms, 3 bands): from 9 s (462 irreducible k-points) to 19 s (1,220 irreducible k-points) on 4 vCPUs (Intel Xeon), summing to 51 s.", "BoltzTraP2, band interpolation and Boltzmann transport, 2 runs (9 atoms, 3 bands): 69 s (3,360 irreducible k-points) and 8.6 min (9,000 irreducible k-points) on 32 vCPUs (Intel Xeon).", "Together these used 6.0 vCPU-hours."]}}